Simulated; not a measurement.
{"formula": "V4Ni5Rh4", "space_group": "I4/m", "property": "optical response and colour of a metal", "method": {"name": "r²SCAN", "program": "dft", "known_error": "In our tests on 21 metals, its reflectance near 633 nm missed the measured one by 4 percentage points in the median, but by 19 to 28 in copper, TiN and AuAl₂, and in an earlier test by 38 in VN."}, "notes": ["The spectrum is that of independent particles, without local fields or spin–orbit coupling. The free electrons' damping isn't calculated, but taken as 0.1 eV. The transitions between bands are smeared by 0.1 eV, and their lifetimes, which would smooth peaks and dips, are left out.", "A reflectance is a flat surface's at normal incidence, and the colour is that of its mirror reflection in daylight. They and ε are means over polarisations. The film is free-standing and has that mean ε, and the sunlight is AM1.5G. The sphere is far smaller than the wavelength, and a value for a range is a mean over photon energy.", "The lowest plasmon is taken as the first energy at which ε₁ rises through zero with an ε₂ under 2, or under 5 if that zero is sharp. The strongest peak of energy loss can lie far higher. Over 8 eV ε₁ often grazes zero, so the plasmon can be many eV wide, and another zero could have counted. Its energy hasn't been tested against measurement."], "values": {"unscreened_plasma_energy_of_free_electrons_eV": 2.33, "least_unscreened_plasma_energy_over_polarisations_eV": 2.07, "polarisation_of_plasmon_and_onset": "along c", "lowest_plasmon_eV": 11.04, "interband_onset_eV": null, "reflectance_percent": {"450 nm": 69, "550 nm": 68, "633 nm": 66, "650 nm": 66}, "permittivity_at_633_nm": {"ε1": 1.3, "ε2": 48}, "interband_ε2": {"0.5 eV": 92, "0.75 eV": 72, "1 eV": 57, "1.25 eV": 50, "1.5 eV": 49, "2 eV": 47, "3 eV": 24, "5 eV": 7.8}, "colour_CIELAB": {"L*": 86, "a*": -1, "b*": -1, "C*": 1}, "sunlight_absorbed_by_an_opaque_piece_percent": 33, "daylight_through_a_10_nm_film_percent": 8, "width_of_hyperbolic_range_eV": 0.0, "absorption_of_a_small_sphere_in_water_um2_per_um3": {"400 to 700 nm": 7.2, "700 to 1350 nm": 2.6}, "mean_interband_ε2_from_800_to_2500_nm": 61}, "structure": {"cell": {"a": 9.293, "c": 3.718}, "sites": [["V", "8h", 0.1343, 0.2293, 0], ["Ni", "2a", 0, 0, 0], ["Ni", "8h", 0.3197, 0.4533, 0], ["Rh", "8h", 0.0978, 0.6291, 0]], "relaxed_in": "r²SCAN", "starting_structure": "a calculated one from the Alexandria database"}, "ground_state": {"method": "r²SCAN", "program": "dft", "energy_above_hull_meV_per_atom": 72, "magnetic_order": "none"}, "notes_on_the_results": {"notes": ["The free electrons' plasma energy is 2.33 eV (2.1 across c and 2.8 along c). The plasmon is given for light polarised along c, where the crystal conducts best. That polarisation's ε₁ first rises through zero at 0.55 eV, but with an ε₂ of 83 that is too damped to count as a plasmon. The lowest zero that is sharp, or has little loss, is the plasmon at 11.04 eV.", "For light polarised along c, the ε₂ of the transitions between bands is already over 1 at 0.3 eV, the lowest energy that is looked at, so no onset is given. A clear window, in which it stays under 1 just above the plasmon, is looked for only where the plasmon lies under 5 eV.", "At 633 nm, by axis, ε is 3.8 + 48i across c and −3.7 + 48i along c. Depending on the polarisation, it reflects 66% across c and 68% along c, a contrast of 2 points.", "The absorption of a small sphere of it in water has no strong, clear peak between 0.5 and 5 eV, but rises to 57 μm² per μm³ by 5 eV. The sphere's plasmon needs ε₁ near −3.5 and a small ε₂.", "From 1.83 eV to 2.09 eV, ε₁ is negative for one polarisation and positive for another, and that is the widest of several such stretches. But to count as hyperbolic it has to be larger in size than ε₂ in both, and no such range is 0.05 eV wide. Within that stretch it comes nearest at 1.96 eV, where ε is 3.7 + 48i across c and −3.8 + 48i along c."]}, "run_times": {"this_property": ["r²SCAN single point with independent-particle optics (13 atoms, 375 k-points, 223 bands, k·p interpolation between the k-points): 3.8 min on 4 vCPUs (Intel Xeon)."]}}